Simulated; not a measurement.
{"property": "XPS core-level shifts at a defect", "host": "α-Al₂O₃", "formula": "Al2O3", "space_group": "R-3c", "defect": "Au on a site of Al", "symbol": "Au_Al(-2)", "charge": -2, "series": ["Core-level shifts of the host's atoms around a guest on a site of Al in α-Al₂O₃"], "method": "Every value is calculated by DFT, and not measured, in the plane-wave PAW program VASP 6.6.1. The cell has 190 sites, on a lattice from r²SCAN in our DFT code, with one mean-value k-point, a cutoff of 410 eV and the PAW files Al_GW, Au and O. The start is the lowest state of this charge in an earlier search of many sites, shapes and spins, in r²SCAN and HSE06. Its relaxation is in the meta-GGA r²SCAN, as a closed shell. That state's bonds, charges and core levels are used to choose at most three atoms, within 5.5 Å of the defect. On that structure, r²SCAN, the screened hybrid HSE06 and the GGA PBEsol give each one's binding energy as the difference of two total energies (ΔSCF), without and with a whole core hole. Its electron leaves the cell, the valence electrons relax, and the atoms and the other core electrons are held. The hole has no spin, and there is no spin–orbit coupling. Such an energy holds a constant of the PAW file, so only its shift is given, from a reference in the same supercell. Our own code aligns each cell with the perfect one by its far atoms' core levels, and takes out the potential of a charged defect's images, as Kumagai and Oba's point charges (Phys. Rev. B 89, 195205) in the crystal's calculated static permittivity. Bader charges are from critic2, with the smooth valence density summed in the whole density's basins, so they can differ from all-electron ones. The warm-ups start from neutral atoms' density, which in a charged cell draws a harmless warning from VASP's mixer (BRMIX).", "definitions": "A positive shift is to a higher binding energy. It's that between two peaks of one sample, with one Fermi level, in the limit of few defects. A defect that moves the Fermi level also moves all the peaks together, which isn't counted. A charged defect's own potential is counted, with no screening by free carriers or by a nearby defect of the other sign. The initial-state part is from the Kohn–Sham core level in the ground state, and the screening part is the rest, which is negative where the electrons screen the hole better than at the reference. The final state is the one that an SCF with a closed shell reached, and there are no satellites, widths or intensities. Few atoms lie beside a dilute defect, so a shift doesn't show that its peak could be seen. A small v is a vacancy.", "lab_check": "This method missed its lab check, whose mark was a mean miss of 25%. On 36 shifts of a host's atom with one or two known bonds changed, r²SCAN's mean miss was 0.63 eV, or 56% of the measured shifts' mean size (59% in HSE06 and 52% in PBEsol). Of the 34 that were measured at 0.3 eV or more, it gave 33 the right sign and 1 almost no shift, but it gave the smaller shift of Si–H in silicon the wrong sign. All are lines of O, C, Si, Ge or As, so no metal's line was checked, and none was measured at a lone defect in a bulk crystal. They are of the same bond at a surface, at an interface or in a film, where its strain, screening and charge differ. Our shift was too large in 13 of the 14 where our defect was charged (mostly O–H), and too small in 15 of the 22 where it was neutral. On 6 shifts between two forms of a guest, mostly in heavily doped or implanted samples, r²SCAN's mean miss was 2.55 eV (89%), with every sign right. Most of that miss is from two shifts in SiO₂ between forms of opposite charge, which it made about 2.5 times too large.", "known_error": "In our tests in r²SCAN, a cell about twice as large moved 35 shifts at 16 charged defects by a mean 0.02 eV (1.5% of their mean size) and at most 0.08, and 12 shifts at 6 neutral ones by a mean 0.04 eV (6%) and at most 0.15, at a deep defect in silicon. A cutoff of 600 eV with harder PAW files for the light elements moved 20 shifts by a mean 0.01 eV (0.7%). Like atoms' core levels in the perfect cells differ by up to 0.04 eV, and mostly by under 0.01, so a shift of under 0.1 eV means little. Searching 47 defects again, with three times the random moves, found a state that was over 0.1 eV lower at 5 of their 154 stable charges (3%), all in oxides.", "notes": ["Au's own line isn't given, as this defect is the reference for Au's other forms in this crystal.", "In our tests on a few gas molecules, the frozen core of this PAW file for Al put two Al 2p shifts a mean 0.15 eV (12%) off all-electron ΔSCF's in PySCF."], "lines": [{"line": "O 1s", "atom": "O4", "which": "the O whose bonds the defect changes most, or one of several such, which is on or near a site of its own, 2.1 Å from the nearest part of the defect", "neighbours_in_r²SCAN": "3 Al at 1.78 to 1.86 Å, 1 Au at 2.09 Å and 1 O at 2.30 Å", "Bader_charge_in_r²SCAN_e": -1.54, "against": "the line of O in the perfect crystal", "shift_eV": {"r²SCAN": -1.46, "HSE06": -1.42, "PBEsol": -1.36}, "agreement_between_methods": "The three methods agree on the sign. They span 0.10 eV, or 7% of their mean size.", "parts_in_r²SCAN_eV": {"initial_state": -1.18, "screening": -0.28}, "alignment_and_images_included_in_r²SCAN_eV": -0.6, "reference_sites_in_r²SCAN": [{"neighbours": "4 Al at 1.86 to 1.97 Å", "Bader_charge_e": -1.67}]}, {"line": "O 1s", "atom": "O6", "which": "of the O at and around the defect, the one with the largest initial-state shift, which is on or near a site of its own, 2.7 Å from the nearest part of the defect", "neighbours_in_r²SCAN": "3 Al at 1.78 to 1.87 Å", "Bader_charge_in_r²SCAN_e": -1.64, "against": "the line of O in the perfect crystal", "shift_eV": {"r²SCAN": -1.76, "HSE06": -1.74, "PBEsol": -1.72}, "agreement_between_methods": "The three methods agree on the sign. They span 0.04 eV, or 2% of their mean size.", "parts_in_r²SCAN_eV": {"initial_state": -1.73, "screening": -0.03}, "alignment_and_images_included_in_r²SCAN_eV": -0.59, "reference_sites_in_r²SCAN": [{"neighbours": "4 Al at 1.86 to 1.97 Å", "Bader_charge_e": -1.67}]}, {"line": "Al 2p", "atom": "Al17", "which": "of the Al at and around the defect, the one with the largest initial-state shift, which is on or near a site of its own, 3.2 Å from the nearest part of the defect", "neighbours_in_r²SCAN": "6 O at 1.87 to 1.96 Å", "Bader_charge_in_r²SCAN_e": 2.52, "against": "the line of Al in the perfect crystal", "shift_eV": {"r²SCAN": -1.24, "HSE06": -1.23, "PBEsol": -1.2}, "agreement_between_methods": "The three methods agree on the sign. They span 0.04 eV, or 3% of their mean size.", "parts_in_r²SCAN_eV": {"initial_state": -1.24, "screening": 0.0}, "alignment_and_images_included_in_r²SCAN_eV": -0.58, "reference_sites_in_r²SCAN": [{"neighbours": "6 O at 1.86 to 1.97 Å", "Bader_charge_e": 2.51}]}], "structure_in_r²SCAN": {"shape": "One Au lies 0.68 Å from a 6-fold site of Al, with 6 O at 2.09 to 2.67 Å.", "largest_force_eV_per_Å": 0.03, "triplet_above_the_closed_shell_at_this_structure_and_k_point_eV": 4.1, "nearest_and_most_shifted_atoms": {"columns": "atom, x, y and z (Å from the defect's middle), Bader charge (e), and initial-state shift (eV; Al 2p and O 1s) from its own site in the perfect crystal, or for one of the defect's own atoms from its reference", "rows": ["Au1 0.000 0.000 0.000 +0.41 –", "O2 1.150 -1.732 0.180 -1.54 -1.18", "O3 0.925 1.863 0.179 -1.54 -1.18", "O4 -2.076 -0.130 0.179 -1.54 -1.18", "O5 -0.813 -1.344 -2.159 -1.64 -1.72", "O6 1.570 -0.031 -2.159 -1.64 -1.73", "O7 -0.758 1.376 -2.159 -1.64 -1.72", "O8 1.679 0.101 2.320 -1.68 -0.57", "O9 -0.753 -1.504 2.320 -1.68 -0.57", "O10 -0.927 1.404 2.320 -1.68 -0.57", "Al11 2.331 -1.338 -1.201 +2.51 -0.89", "Al12 -2.325 -1.350 -1.201 +2.51 -0.89", "Al13 -0.007 2.689 -1.202 +2.51 -0.89", "Al14 -0.014 -2.796 1.002 +2.51 -0.73", "Al15 2.428 1.386 1.002 +2.51 -0.73", "Al16 -2.415 1.410 1.002 +2.51 -0.72", "Al17 0.000 0.000 -3.170 +2.52 -1.24", "O18 3.240 -2.702 0.159 -1.66 -1.11"]}, "primitive_cell_Å": ["-4.7596 0.0000 0.0000", "2.3798 -4.1219 0.0000", "-2.3798 1.3740 4.3321"], "supercell_matrix": [[-2, -3, -1], [0, 2, -1], [3, 0, -1]], "nearest_image_Å": 12.7}, "run_times": ["r²SCAN relaxation in VASP, with core levels and a triplet's single point (190 atoms): 481 s on 16 vCPUs (Intel Xeon).", "r²SCAN relaxation of the perfect cell in VASP, with core levels and Bader charges (190 atoms): 284 s on 16 vCPUs (AMD EPYC).", "r²SCAN single point in VASP, and its Bader charges in critic2, 2 runs (190 atoms): 226 to 272 s each on 16 vCPUs (AMD EPYC).", "r²SCAN single points without a core hole and with each, in VASP, from a semilocal warm-up, 3 runs (190 atoms): 305 to 932 s each on 16 vCPUs (AMD EPYC).", "HSE06 single point without a core hole, in VASP, from a semilocal warm-up, 2 runs (190 atoms): 975 to 979 s each on 16 vCPUs (AMD EPYC, Intel Xeon).", "HSE06 single point with a core hole, in VASP, from a semilocal warm-up, 5 runs (190 atoms): 1,090 to 1,315 s each on 16 vCPUs (AMD EPYC, Intel Xeon).", "PBEsol single points without a core hole and with each, in VASP, from a semilocal warm-up, 3 runs (190 atoms): 177 to 399 s each on 16 vCPUs (AMD EPYC, Intel Xeon).", "PBEsol single point without a core hole, in VASP, from a semilocal warm-up (190 atoms): 63 s on 16 vCPUs (Intel Xeon)."]}